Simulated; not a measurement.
{"formula": "Ge(TeO3)2", "space_group": "P2_1/c", "property": "point defect", "of": {"defect": "Cl on O's site", "site": ["O", "4e", 0.1867, 0.0877, 0.2383]}, "method": {"name": "HSE06 supercell at one k-point, with the atoms held where r²SCAN left them after a search in PBEsol, and corrected for its size", "program": "VASP 6.6.1, with our DFT code for the band gap and the permittivities, and pydefect 0.10.1 for the correction", "known_error": "Twenty donors' levels were 0.13 eV from measured ones on average, but the eight deeper than 0.1 eV were 0.3 off and the worst 1.2."}, "notes": ["Charges from +1 to −1 were calculated, in a supercell of 72 atoms whose images lie 10.5 Å apart. There, at one mean-value k-point, away from Γ, VASP relaxed twelve defect structures with PBEsol, and then, with r²SCAN, the best at each charge that the defect held. A relaxation stops, often at its first step in the second functional, once it is predicted to gain under 4 meV more in the first or 8 meV in the second, and that gain is counted. One that runs out of steps may have up to 50 meV left. The size correction (after Kumagai and Oba) uses a static permittivity of 7.6 to 9.2 by axis. Of three sites it is on the one that is lowest at a charge of +1, by 0.14 and 0.18 eV in PBEsol. Its other charges were started only there, and on another site its levels may differ.", "Only the nearest neighbours are listed, so longer bonds may be left out.", "The remaining notes are on the crystal's structure and ground state.", "The gap in r²SCAN is typically 20 to 30% too narrow, by our tests."], "caution": "Some of these results are doubtful; see the notes after them.", "values": {"host_band_gap_eV": 5.38, "stable_charges": [1, 0, -1], "transition_levels": [{"charges": "+1/0", "above_valence_band_eV": 3.23, "below_conduction_band_eV": 2.15}, {"charges": "0/-1", "above_valence_band_eV": 4.1, "below_conduction_band_eV": 1.28}]}, "structure": {"cell": {"a": 5.249, "b": 7.129, "c": 8.955, "beta": 124.51}, "sites": [["Ge", "2a", 0, 0, 0], ["Te", "4e", 0.3, 0.1565, 0.7804], ["O", "4e", 0.1867, 0.0877, 0.2383], ["O", "4e", 0.2742, 0.7076, 0.588], ["O", "4e", 0.2882, 0.1477, 0.9887]], "relaxed_in": "r²SCAN", "starting_structure": "a measured one from the Crystallography Open Database"}, "ground_state": {"method": "r²SCAN", "program": "our DFT code", "energy_above_hull_meV_per_atom": 0, "magnetic_order": "none"}, "notes_on_the_results": {"notes": ["VASP then ran HSE06 on three of the defect's structures and on the perfect cell, with the atoms held. Those are the states that were stable in r²SCAN or might become so, and the hybrid hasn't tested any other charge. The valence-band top is the perfect cell's highest level, moved by r²SCAN's step from its k-point to the true top, and the gap of 5.4 eV is HSE06's by our DFT code. These values leave out spin–orbit coupling, which narrows the ground state's gap by 0.09 eV.", "As the Fermi level rises through the gap, the defect's charge goes from +1 to 0, then −1. (+1/0) lies 3.23 eV above the valence-band top and 2.15 eV below the conduction-band bottom. (0/−1) lies 4.10 eV above the valence-band top and 1.28 eV below the conduction-band bottom.", "Counting from the valence-band top, the study from r²SCAN's energies, in the same gap, has (+1/0) at 3.13 eV; (0/−1) at 4.10 eV.", "At a charge of +1, it has 1 Ge at 2.39 Å, 2 Te at 2.56 to 3.04 Å and 2 O at 2.80 Å, where O had 1 Ge at 1.88 Å, 2 Te at 1.89 to 3.02 Å and 2 O at 2.75 Å, and lies 0.5 Å off the site. At a charge of 0, with one unpaired electron and 72% of the atoms' spin on one Te, it has 1 Ge at 2.37 Å, 1 O at 2.87 Å and 2 Te at 2.91 to 2.96 Å, where O had 1 Ge at 1.88 Å, 2 Te at 1.89 to 3.02 Å and 1 O at 2.67 Å, and lies 0.8 Å off the site. At a charge of −1, it has 1 Ge at 2.38 Å, 1 O at 2.84 Å and 1 Te at 2.86 Å, where O had 1 Ge at 1.88 Å, 2 Te at 1.89 to 3.02 Å and 1 O at 2.67 Å (of which 1 Te is now 3.17 Å away), and lies 1.0 Å off the site.", "HSE06 often makes so wide a gap too narrow, by a few tenths of an eV or, in the widest, by over 2 eV, so levels may lie further from one edge or both than is given, and one just inside the true gap may be missed."]}, "run_times": {"this_property": ["Our DFT code, r²SCAN single point (18 atoms, 36 k-points): 9 s on 4 vCPUs (AMD EPYC).", "Our DFT code, HSE06 single point with band energies (18 atoms, 24 k-points, bands at 4 k-points): 73 s on 16 vCPUs (AMD EPYC).", "Our DFT code, r²SCAN single point with band energies (18 atoms, 64 k-points, bands at 4 k-points): 19 s on 4 vCPUs (AMD EPYC).", "Our DFT code, r²SCAN DFPT Γ-point phonons, permittivity and Born charges with their ground state (18 atoms, 36 k-points, further k-points of its own for the field's response): 38 s on 16 vCPUs (AMD EPYC).", "pydefect, finite-size charge corrections, 13 runs: 2 to 3 s each on 4 vCPUs, summing to 32 s.", "Its runs, timed or not, include those on the perfect crystal, and the semilocal search for the defect's structures."]}}